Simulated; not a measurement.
{"formula": "Y5Mo2O12", "space_group": "C2", "property": "barrier to an ion's migration", "of": {"ion": "Y", "charge": 3, "mechanism": "interstitial", "path": "the easiest"}, "method": {"name": "r²SCAN+U (U = 2.7 eV on Mo) in a supercell, on paths from nudged elastic bands in the learned potential PET-OMat", "program": "The DFT code, with UPET 0.3.1 and ASE 3.30 for the paths", "known_error": "For insulators' own interstitials we have compared only four barriers with measurements, and plain r²SCAN was 0.2 to 0.4 eV too low for F in three fluorites, and 0.06 for Ag in AgBr; the highest of those barriers is about 1.0 eV; none of those tests was on a magnet."}, "notes": ["Those differ slightly, which adds to the error of any difference between the runs, and can by itself fail a check.", "The barrier is the least energy, above the lowest form of one isolated interstitial, at which the hops that were found join into an endless path. The energy to make the interstitial, its binding to other defects, and zero-point motion are left out.", "The potential's own figures and the hops' lengths come from structures that the learned potential PET-OMat relaxed and DFT didn't. The potential was trained on PBE, and has no notion of charge.", "Within one search, any second potential only recalculates the energies, with no atom moved, and its figures aren't given here.", "The search follows a limited number of forms and hops, and can miss a lower path.", "Fixed settings of the search for hops, unless a run says otherwise: BFGS relaxes the defect's forms to 0.015 eV/Å or for 150 steps, whichever comes first. Each hop is first relaxed halfway along, in up to 5 of the roomiest ways past the atoms in between. Only hops that may bear on a barrier, and a few more, get a band, by one of those ways. Another way gets one only if its middle lies below that band's top, so a lower way can be missed. A band starts with 5 to 9 images between its ends, and has springs of 1 eV/Å² and the improved tangent. FIRE moves it to 0.3 eV/Å or for 25 steps, and then, with its top image climbing and looser limits for the others, to 0.04 eV/Å or for 80 steps. A band that passes a resting place is split there. A top image that hasn't settled is then moved on its own, by BFGS. A hop is given up if its ends relax to other places, if over 0.12 eV/Å is left on its top image, or if an atom jumps over 2.2 Å between images. In a larger cell BFGS relaxes each form and saddle to 0.01 eV/Å or for 110 steps, with a saddle kept from moving along its unstable mode, or along its band if none is found. It counts as lost there if its fastest atom's distance to one of its 4 nearest neighbours changes by over 0.3 Å. Any band still running 120 minutes into the search is stopped, and so is any relaxation at 180 minutes.", "Fixed settings of the denser bands in PET-OMat: up to 12 hops that still have no saddle, and may decide the easiest path or the barrier that was asked for, get such bands from two starts, and keep the lower. Those have 7 to 35 images between their ends, whatever number the run has set, and springs of 5 eV/Å². FIRE moves them whole for up to 250 steps, and only then do their top images climb, by BFGS. They are given up 220 minutes into the search, and in this potential the search's other two limits on time are 180 minutes longer than usual.", "Fixed settings of DFT's correction of a hop: it takes up to 10 quasi-Newton steps, which start from the potential's force constants and move no atom over 0.2 Å. They end once the next is predicted to change the energy by under 0.02 eV, or 0.06 after the last that is allowed, and that change is added. A saddle whose first forces reach 0.15 eV/Å (rms) is also tested by a step off it, if any step is left.", "The remaining notes are on the crystal's structure and ground state.", "The gap in r²SCAN+U may be too narrow, but a U on Mo or W can also open a gap in a crystal that is really a metal.", "r²SCAN+U can choose the wrong magnetic order, or give one to a crystal that really has none.", "With a U, an order of the d orbitals can distort a crystal far more than it really does."], "caution": "Some of these results are doubtful; see the notes after them.", "structure": {"cell": {"a": 12.268, "b": 5.753, "c": 7.484, "beta": 107.96}, "sites": [["Y", "2a", 0, 0, 0], ["Y", "4c", 0.1864, 0.5042, 0.3231], ["Y", "4c", 0.1949, 0.4998, 0.861], ["Mo", "2b", 0, 0.2381, 0.5], ["Mo", "2b", 0, 0.7938, 0.5], ["O", "4c", 0.0003, 0.0137, 0.2972], ["O", "4c", 0.0004, 0.5124, 0.6831], ["O", "4c", 0.1535, 0.7502, 0.0728], ["O", "4c", 0.1562, 0.2539, 0.0774], ["O", "4c", 0.1589, 0.7503, 0.5816], ["O", "4c", 0.1684, 0.2654, 0.5835]], "relaxed_in": "r²SCAN+U (U = 2.7 eV on Mo)", "starting_structure": "a measured one from the Crystallography Open Database"}, "values": {"barrier_eV": 2.37, "path_crosses_the_crystal": "along b", "hops_calculated_in_DFT": [{"between": "two like interstitial sites", "atoms_move_by_Å": [2.91, 2.85], "saddle_above_the_lowest_form_eV": 2.37}], "neighbours_of_the_ion_that_moves_farthest": {"at_the_limiting_saddle": "2 O at 2.11 Å", "nearest_other_atom_there": "O at 2.48 Å", "nearest_O_there_had_they_not_moved": "1.83 Å", "nearest_O_when_it_is_on_its_lattice_site": "6 at 2.22 to 2.34 Å"}, "by_the_learned_potential_alone": {"barrier_without_size_correction_eV": null, "energies_along_the_limiting_hop_without_size_correction_eV": [0.01, 0.55, 1.64, 2.35, 1.69, 0.59, 0.0], "limiting_hop_bows_by_Å": 0.0}}, "ground_state": {"method": "r²SCAN+U", "program": "dft", "energy_above_hull_meV_per_atom": 0, "magnetic_order": "ferromagnetic"}, "notes_on_the_results": {"notes": ["The supercell has 76 atoms and repeats every 9.4 Å, with the crystal's lattice held. The interstitial is made by adding Y³⁺, against a uniform background charge, so no polaron goes with it. A real interstitial may take a lower charge than that.", "As the potential relaxes it in this supercell, without DFT, the interstitial is at (0.50, 0.01, 0.00), with 6 O at 2.20 to 2.24 Å and 6 Y at 3.09 to 3.22 Å.", "The barrier isn't corrected for the strain between the defect and its periodic copies, which is often worth 0.1 eV. The potential's correction, from a cell of 304 atoms (16.2 Å), wasn't applied, since its energies shift there against each other by up to 1.14 eV, which is more than strain would explain, so the cell's size may matter more than usual. With the larger cell's energies, the potential's own barrier would go from 2.35 to 1.21 eV. No elastic band was run there, and its forms and saddles were only relaxed again, so one of them may have turned into another. By a sum over point charges, the charge's interaction with its copies makes the barrier too high by about 1.6 eV divided by the static permittivity, which wasn't calculated.", "The supercell's net moment is 4.0 μB with the interstitial at rest, and 0.0 at the saddle. Each was started from one pattern of spins, and other states of the spins or orbitals, which weren't searched, could shift the barrier.", "On the potential's interstitial and saddle, r²SCAN+U found forces of 0.94 eV/Å (rms). Relaxing them in r²SCAN+U moved atoms by up to 0.12 Å. That took 10 steps for the interstitial and 10 steps for the saddle.", "Of 8 candidate hops, the potential has a finished band for 6. The search dropped 1 of the 8 beforehand, for lying over about 5 eV halfway or for sliding to another resting place. With no correction for the cell's size, it has the limiting hop's top at 2.35 eV. The lowest hops that this calculation left to the potential are one in which 2 atoms move, but not in step, by 4.55 and 2.89 Å, with its top at 4.74 eV by a path that bows 2.0 Å; one in which 2 atoms move, but not in step, by 4.60 and 2.88 Å, at 4.76 eV by a path that bows 2.0 Å; one in which 2 atoms move, but not in step, by 5.88 and 2.78 Å, at 4.84 eV. Those with no finished band include one in which 2 atoms move, by 5.89 and 2.76 Å, whose roughly relaxed middle lies at 3.31 eV.", "No barrier is given for all three directions, since DFT didn't settle the saddle in 10 steps from the learned potential's structure.", "The potential's own barrier has no value, since the top of a hop that may decide the barrier changes from 2.35 to 1.21 eV between supercells of 76 and 304 atoms. Taken as they stand, its energies give 2.35 eV in this supercell. PET-OMat learned the oxides and fluorides of Mo with a Hubbard U. PET-OMat takes no spins as input, and learned mostly from parallel ones.", "The remaining notes are on the crystal's structure and ground state.", "The crystal's relaxation began in space group C2/m with 19 atoms in the primitive cell, and didn't keep that symmetry."]}, "run_times": {"this_property": ["The learned potential PET-OMat, relaxations and nudged elastic bands for an interstitial's hops, then single points of the smaller cell in MACE-MPA-0 (77 atoms, at least 6 paths, minima and saddles relaxed again with 305 atoms): 3.5 h on 16 vCPUs (AMD EPYC).", "The learned potential PET-OMat, finite-difference Hessian to precondition DFT's steps, 2 runs (77 atoms): 66 to 68 s each on 4 vCPUs (AMD EPYC).", "r²SCAN+U single point (77 atoms, 1 k-point, spin-polarised, charged cell): 91 s on 4 vCPUs (Intel Xeon).", "r²SCAN+U single point, 19 runs (77 atoms, 1 k-point, spin-polarised, charged cell): 61 s to 2.2 min each on 4 vCPUs (AMD EPYC), summing to 26 min.", "r²SCAN+U single point, 2 runs (77 atoms, 1 k-point, spin-polarised, charged cell): 3.9 to 5.9 min each on 4 vCPUs (AMD EPYC).", "Together these used 59 vCPU-hours."]}}